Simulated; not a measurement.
{"step": "CH3OH* → CH2OH* + H*", "face": "Al₃Ta(110)", "about": "Part of a network of reactions for the thermal atomic layer deposition of Al3Ta on itself. The slab was cut from the crystal at rev-vdW-DF2's lattice (a = 3.846, c = 8.550 Å), and is 8.1 Å thick, with its lowest 57% of atoms held and Al outermost. In rev-vdW-DF2 it had the lowest surface energy of 23 endings of 9 low-index faces that aren't polar, each in its smallest cell, at chemical potentials midway between those of the film's equilibria with its two neighbouring solids. In rev-vdW-DF2's tests of this slab with Cl, CO and an adatom, a finer k-mesh than the energies' moved an energy of adsorption by up to 0.01 eV (0.7%), a wider cell (where the site was the same) by 0.01 eV (0.6%), and more held layers by 0.04 eV (2.3%), where the percentages are of those energies' mean size.", "method": "Plane-wave PAW DFT in our DFT code. rev-vdW-DF2 made the structures and vibrations, from starts that learned potentials proposed, and r²SCAN+rVV10, optB88-vdW and RPBE are single points on those structures. optB88-vdW is close kin to rev-vdW-DF2, so their agreement shows little, and RPBE has no dispersion, so it binds large fragments too weakly. A star marks what is adsorbed. Each fragment is alone in its cell on a clean face, where a film that grows is crowded and rough. Energies are electronic, with no zero-point energy unless they say so. The slab is Al66Ta18, with its lowest 48 atoms held, in a cell of 1.40 nm² by 25 Å, with a dipole correction. Its k-mesh is 2×2 shifted for structures and 3×3 for energies, which are extrapolated from a Gaussian smearing of 0.2 eV. Each energy had a search for lower electronic states. rev-vdW-DF2's also tested for a magnet, and the other methods have spin only where it found one. Wavenumbers are with the slab held still, so by the reduced mass the stretch of a bond to one of its atoms is too low, by up to about half where that atom is much the lighter. Reactants and products are each at their lowest found, and apart, from runs that aren't among those timed here. Free molecules and solids were relaxed in rev-vdW-DF2 too, in cells and meshes of their own, and each method has one cutoff for them and the slab. Atoms count as bonded within 1.22 times the sum of their covalent radii plus 0.1 Å, and hollows of different stacking aren't told apart.", "search": "The learned potential PET-MAD began 18 scans and 40 guesses with the bonds half made, and refined the lowest, which it also tried at 24 other places. Another learned potential climbed from 32 copies of the lowest tops. DFT tried 2 of the lowest paths, and a lower one may exist. Moves between sites and conformers are taken to be faster than the step. One calculator jumped between all these structures, which is the likely cause of any warning on its trajectory's energy.", "known_errors": ["Against 15 barriers of small molecules on Ru, Rh, Ir and NiAl, derived from measurements (three are those of functionals that match molecular beams, one of them RPBE), the mean absolute error was 0.41 eV (46% of the mean size) in rev-vdW-DF2, 0.50 (55%) in r²SCAN+rVV10, 0.35 (39%) in optB88-vdW and 0.16 (18%) in RPBE. On average rev-vdW-DF2 put the 7 from the gas 0.56 eV (77%) too low, the 5 splittings on the surface 0.29 eV (31%) too low and the 3 recombinations 0.28 eV (22%) too high. In rev-vdW-DF2, 29 differences between them of over 0.2 eV (0.87 on average) were 58% off, and 86% had the right sign. So rev-vdW-DF2 missed our pass mark (0.2 eV and 25%, with differences under 50% off and 85% right in sign). RPBE met it. Trends between faces are barely tested. No measured case had a halogen, a precursor or a large ligand, or was on Mo or a silicide.", "A random 162 steps were searched again on PET-MAD alone, about three times as hard and from another seed. In rev-vdW-DF2 its top was over 0.1 eV lower (about 14% of a typical barrier) in 24, and that much higher in 11. Only 10 of the lower ones were converged saddles that lead to the products, and those were at most 0.5 eV lower.", "As a test of the program alone, VASP made r²SCAN+rVV10 single points on the same structures for 1099 steps of smaller fragments without spin. Its barriers differed from our DFT code's by a mean 0.004 eV (0.6% of their mean size), and by at most 0.03."], "outcome": "The top is a saddle that was converged on DFT's forces, with a negative curvature along its mode. DFT relaxations from its two sides gave the structures before and after it. Those could stop at 0.05 eV/Å, so either may be a shelf and no true minimum.", "top_above_the_reactants_eV": {"rev-vdW-DF2": 1.63, "r²SCAN+rVV10": 1.67, "optB88-vdW": 1.68, "RPBE": 1.77, "range": "0.14 eV, 8% of their mean size (0.05 eV without RPBE)"}, "top_above_the_free_molecule_eV": {"rev-vdW-DF2": 0.89, "r²SCAN+rVV10": 0.85, "optB88-vdW": 0.92, "RPBE": 1.48, "range": "0.63 eV, 61% of their mean size (0.07 eV without RPBE)", "signs": "agree"}, "reaction_energy_eV": {"rev-vdW-DF2": 0.39, "r²SCAN+rVV10": 0.44, "optB88-vdW": 0.33, "RPBE": 0.5, "range": "0.17 eV, 41% of their mean size (0.11 eV without RPBE)", "signs": "agree"}, "rates": {"about": "By transition-state theory, at kT/h over the highest in free energy of the top and the two sides, with no tunnelling, diffusion or count of equivalent paths. Where two fragments meet, a constant is per site, and is to be multiplied by both coverages. The adsorbate's atoms vibrate harmonically on a rigid slab, with imaginary modes and those under 50 cm⁻¹ raised to that, which understates the entropy of what is loosely bound.", "°C": [200, 300, 400], "forward": {"rev-vdW-DF2_zero_point_change_to_the_top_eV": -0.17, "rev-vdW-DF2_prefactor_over_the_top_at_300_°C_per_s": "9.5e+11", "log10_rate_constant_per_s": {"rev-vdW-DF2": [-3.6, -0.9, 1.1], "r²SCAN+rVV10": [-4.0, -1.2, 0.8], "optB88-vdW": [-4.1, -1.3, 0.7], "RPBE": [-5.1, -2.1, 0.0], "range": [1.5, 1.2, 1.1], "range_without_RPBE": [0.5, 0.4, 0.4]}}, "backward": {"rev-vdW-DF2_zero_point_change_to_the_top_eV": -0.01, "rev-vdW-DF2_prefactor_over_the_top_at_300_°C_per_s": "1.1e+13", "log10_rate_constant_per_s": {"rev-vdW-DF2": [-0.2, 2.2, 3.8], "r²SCAN+rVV10": [-0.1, 2.3, 3.9], "optB88-vdW": [-1.3, 1.2, 3.0], "RPBE": [-0.5, 1.9, 3.6], "range": [1.2, 1.1, 0.9], "range_without_RPBE": [1.2, 1.1, 0.9]}}, "from_the_gas": {"about": "Of an ideal gas that is trapped at every collision, and then either leaves or takes this step, on 15 sites a nm².", "collisions_per_site_and_s_at_10_Pa": [14000.0, 13000.0, 12000.0], "log10_chance_per_collision": {"rev-vdW-DF2": [-12.5, -10.9, -9.8], "r²SCAN+rVV10": [-12.0, -10.5, -9.4], "optB88-vdW": [-12.8, -11.2, -10.0], "RPBE": [-18.8, -16.1, -14.2], "range": [6.8, 5.6, 4.8], "range_without_RPBE": [0.8, 0.7, 0.6]}}}, "in_rev-vdW-DF2": {"apart": {"CH3OH*": "O to 1 Al", "CH2OH*": "C to 1 Al; O to 1 Al", "H*": "H to 2 Al"}, "along_the_path": {"before": {"eV_against_the_top_on_the_structures_mesh": -1.64, "parting_C1–H3_Å": 1.1, "bonded": "O to 1 Al"}, "top": {"eV_against_the_top_on_the_structures_mesh": 0.0, "parting_C1–H3_Å": 1.49, "bonded": "C to 1 Al; H to 1 Al; O to 1 Al"}, "after": {"eV_against_the_top_on_the_structures_mesh": -1.54, "parting_C1–H3_Å": 2.46, "bonded": "C to 1 Al; H to 1 Al and 1 Ta; O to 1 Al"}}, "at_the_top": {"bonds_to_the_slab_Å": {"C1–Al(s)": [2.35], "H3–Al(s)": [1.75], "O5–Al(s)": [2.02]}, "own_bonds_Å": {"C1–H2": 1.1, "C1–H4": 1.1, "C1–O5": 1.47, "O5–H6": 0.98}, "bader_charge_e": -0.8, "bader_charges_e": {"C1": 0.05, "H2": 0.05, "H3": -0.32, "H4": 0.04, "O5": -1.21, "H6": 0.58}, "work_function_eV": {"clean": 4.01, "with_it": 3.58}, "largest_move_of_a_slab_atom_Å": 0.11, "wavenumbers_cm-1": "1371i 80 132 161 276 345 457 617 851 938 1048 1114 1217 1377 1502 2945 3037 3592", "structure_Å": "C1 0.00 0.00 2.14; H2 0.08 -0.82 2.87; H3 -0.06 -0.85 0.91; H4 0.56 0.88 2.47; O5 -1.41 0.37 1.96; H6 -1.60 1.25 2.33; Al(s) 0.94 0.26 -0.01; Al(s) -1.96 0.23 0.03"}}, "notes": ["No barrier was sought between the gas and its adsorbed state."], "notes_on_the_results": {"doubts": ["The minimum just after the top lies 0.34 eV below the products apart, so the way back from there is that much higher."]}, "run_times": ["a search for a fragment's poses with the learned potential PET-MAD (90 atoms): 195 s on 16 vCPUs (AMD EPYC).", "a search for a step's saddles with the learned potential PET-MAD (90 atoms): 478 s on 16 vCPUs (AMD EPYC).", "rev-vdW-DF2 search for a saddle and its ends in our DFT code, with the learned potential PET-MAD choosing the steps (90 atoms): 639 s on 16 vCPUs (AMD EPYC).", "rev-vdW-DF2 relaxation of a slab in our DFT code (84 atoms): 35 s on 16 vCPUs (AMD EPYC).", "rev-vdW-DF2 single point on a slab in our DFT code, with a search for lower electronic states, 3 runs (84 to 90 atoms): 18 to 266 s each on 16 vCPUs (AMD EPYC).", "r²SCAN+rVV10 single point on a slab in our DFT code, with a search for lower electronic states, 2 runs (84 to 90 atoms): 126 to 128 s each on 16 vCPUs (AMD EPYC).", "optB88-vdW single point on a slab in our DFT code, with a search for lower electronic states, 2 runs (84 to 90 atoms): 29 to 84 s each on 16 vCPUs (AMD EPYC, Intel Xeon).", "RPBE single point on a slab in our DFT code, with a search for lower electronic states, 2 runs (84 to 90 atoms): 28 to 35 s each on 16 vCPUs (AMD EPYC).", "searches for saddles and their ends with a learned potential, and not DFT (90 atoms): 8 s on one shared H100.", "rev-vdW-DF2 force constants of an adsorbate by finite differences in our DFT code (90 atoms): 1,029 s on 16 vCPUs (Intel Xeon)."]}